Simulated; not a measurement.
{"formula": "Ag5IO6", "space_group": "R-3c", "property": "relaxed structure and ground state", "method": {"name": "revPBE", "program": "dft", "in_general": "The crystal is relaxed with density functional theory in a plane-wave PAW code, using revPBE, a GGA functional, with spin. DFT starts from a learned potential's guess (PET-MAD or PET-OMat) where that lies near the starting structure, and from the starting structure too where the guess goes far. A few collinear magnetic orders are tried wherever a moment survives, and the relaxation keeps the starting symmetry unless such an order lowers it. All this is at 0 K, for perfectly ordered crystals, without zero-point energy, spin–orbit coupling, a Hubbard U or long-range dispersion forces."}, "values": {"volume_Å3_per_atom": 14.87, "density_g_per_cm3": 7.09, "formation_energy_eV_per_atom": -0.033, "band_gap_eV": 0.14, "least_direct_gap_eV": 0.15, "magnetic_order": "none"}, "structure": {"cell": {"a": 6.106, "c": 33.163}, "sites": [["Ag", "12c", 0, 0, 0.15], ["Ag", "18e", 0.2986, 0, 0.25], ["I", "6b", 0, 0, 0], ["O", "36f", 0.063, 0.2884, 0.4666]], "relaxed_in": "revPBE", "starting_structure": "a measured one from the Crystallography Open Database", "before_relaxation": {"space_group": "R-3c", "cell": {"a": 5.937, "c": 32.147}, "sites": [["Ag", "12c", 0, 0, 0.1555], ["Ag", "18e", 0.3046, 0, 0.25], ["I", "6b", 0, 0, 0], ["O", "36f", 0.033, 0.2779, 0.4659]]}}, "measured": ["Measured at an unlisted temperature: a = 5.937 Å and c = 32.147 Å (Kovalevskiy and Jansen, Zeitschrift für anorganische und allgemeine Chemie, 2006; COD 1509923). The relaxed volume is 9.1% larger. In the measured cell, the relaxed fractional coordinates put every atom within 0.18 Å of its measured place."], "notes_on_the_results": {"notes": ["Relaxed Ag₅IO₆: space group R-3c, 24 atoms in the primitive cell, 14.87 Å³ per atom, 7.09 g/cm³", "Neighbours: Ag1 has 6 O (3 at 2.63 and 3 at 2.65 Å) and 3 Ag at 3.08 Å. Ag2 has 6 O (2 at 2.21, 2 at 2.89 and 2 at 2.92 Å, the nearest two 162° apart) and 4 Ag (2 at 3.08 and 2 at 3.16 Å). I has 6 O at 1.95 Å [IO₆ octahedron]. O has 1 I at 1.95 Å and 5 Ag (1 at 2.21 and 4 at 2.63 to 2.92 Å).", "DFT ends in this structure both from the starting structure and from a learned potential's guess.", "Formation energy: −0.033 eV per atom, from fcc Ag (space group Fm-3m), solid I₂ (space group Cmce) and O₂ molecules.", "Magnetism: no moments. No lower state came from starting with parallel or opposed spins.", "Band gap (revPBE): 0.14 eV, indirect, from a point near k = (0.17, 0, 0.17) to Γ. At their nearest, the two edges' k-points lie 0.20 Å⁻¹ apart. The least direct gap is 0.15 eV, at Γ. Here k is in the reciprocal axes of the conventional cell."]}, "run_times": {"this_calculation": ["revPBE single point, 8 runs (24 atoms): from 7 s (32 k-points, light settings) to 54 s (32 k-points, spin-polarised) on 4 vCPUs, summing to 3.4 min.", "revPBE relaxation (24 atoms, 196 k-points, 8 steps): 14 s on 16 vCPUs (AMD EPYC).", "revPBE relaxation (24 atoms, 49 k-points, 6 steps): 17 s on 4 vCPUs (AMD EPYC).", "revPBE single point with band energies (24 atoms, 64 k-points, bands at 49 k-points): 7 s on 16 vCPUs (AMD EPYC).", "revPBE single point with band energies (24 atoms, 64 k-points, bands at 22 k-points): 14 s on 4 vCPUs (AMD EPYC).", "Together these used 21 vCPU-minutes."]}}